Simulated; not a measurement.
{"formula": "Sr2CaAu2", "space_group": "P4/mbm", "property": "Bader charges", "method": {"name": "r²SCAN, with Bader's analysis of the density", "program": "our DFT code", "known_error": "In our tests on over 100 crystals, our DFT code's and VASP's mean charges of an element differed by 0.01 e in the median, and by about 0.3 e at most, in perchlorates, where our DFT code's match a calculation with all the electrons."}, "notes": ["A Bader charge is not an oxidation state: in a salt it's usually smaller, and in an alloy it also counts how the atoms share the space.", "Our own script averages the atoms' charges, and gives any maximum of the density on a bond between two like atoms of a non-metal or metalloid to those atoms.", "Electrons between the atoms, as in an electride, count as an atom's unless the density has a maximum there.", "The values leave out spin–orbit coupling."], "structure": {"cell": {"a": 8.223, "c": 4.525}, "sites": [["Sr", "4g", 0.1642, 0.6642, 0], ["Ca", "2b", 0, 0, 0.5], ["Au", "4h", 0.3675, 0.8675, 0.5]], "relaxed_in": "r²SCAN", "starting_structure": "a calculated one from the Alexandria database"}, "values": {"mean_charges_e": {"Sr": 1.29, "Ca": 0.82, "Au": -1.7}, "mean_basin_volumes_Å3": {"Sr": 21.8, "Ca": 25.8, "Au": 41.8}}, "ground_state": {"method": "r²SCAN", "program": "our DFT code", "energy_above_hull_meV_per_atom": 16, "magnetic_order": "none"}, "run_times": {"this_property": ["Our DFT code, r²SCAN single point with Bader charges (10 atoms, 300 k-points): 26 s on 4 vCPUs (AMD EPYC)."]}}